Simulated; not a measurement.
{"formula": "Hf2Ni2Si3", "space_group": "Cmcm", "property": "plasma frequency and Fermi velocity", "method": {"name": "r²SCAN", "program": "The DFT code and BoltzTraP2 26.3.1", "known_error": "In our tests on 28 metals, its plasma frequencies missed the measured ones by 13% in the median and were mostly too high, most of all in the magnets Fe and FeSn, at 1.7 and 2.6 times the measured."}, "notes": ["BoltzTraP2 interpolated the bands from 1295 irreducible k-points. The sums over the Fermi surface are at 300 K, without spin–orbit coupling. The plasma frequency is Drude's, unscreened. All electrons are taken to have one mean free path λ, which isn't calculated. Correlations that make electrons heavier are left out."], "structure": {"cell": {"a": 3.826, "b": 16.439, "c": 6.373}, "sites": [["Hf", "4c", 0, 0.0513, 0.25], ["Hf", "4c", 0, 0.8447, 0.25], ["Ni", "8f", 0, 0.3065, 0.5531], ["Si", "4c", 0, 0.2217, 0.25], ["Si", "8f", 0, 0.4346, 0.0623]], "relaxed_in": "r²SCAN", "starting_structure": "a calculated one from the Alexandria database"}, "values": {"plasma_frequency_eV": 2.3, "rms_fermi_velocity_1e5_m_per_s": 2.77, "resistivity_times_mean_free_path_1e-16_ohm_m2": 29.5, "lowest_plasma_frequency_eV": 1.7, "highest_plasma_frequency_eV": 2.61, "resistivity_times_mean_free_path_along_best_axis_1e-16_ohm_m2": 23.0, "resistivity_times_mean_free_path_along_worst_axis_1e-16_ohm_m2": 53.6}, "ground_state": {"method": "r²SCAN", "program": "dft", "energy_above_hull_meV_per_atom": 52, "magnetic_order": "none"}, "notes_on_the_results": {"notes": ["The plasma frequency is 2.61 eV along a, 2.50 along c and 1.70 along b, with a root mean square of 2.30. On their own k-mesh, these sums have 0.38 states per eV and atom at the Fermi level.", "The resistivity times λ is 23.0 × 10⁻¹⁶ Ω m² along a, 25.3 along c and 53.6 along b, with a harmonic mean of 29.5."]}, "run_times": {"this_property": ["r²SCAN single point with band energies, 8 runs (14 atoms, 240 k-points): from 14 s (bands at 80 k-points) to 29 s (bands at 648 k-points) on 16 vCPUs (AMD EPYC), summing to 3.1 min.", "BoltzTraP2, band interpolation and Boltzmann transport, 4 runs (14 atoms, 5 bands): from 2 s (80 irreducible k-points) to 10 s (1,295 irreducible k-points) on 4 vCPUs (AMD EPYC), summing to 17 s.", "Together these used 51 vCPU-minutes."]}}